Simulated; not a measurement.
{"formula": "Co2RhGa3", "space_group": "P4/mmm", "property": "altermagnetism and spin splitting", "method": {"name": "r²SCAN", "program": "dft", "known_error": "Its classing of a given order agreed with a second analysis for all 137 antiferromagnets in our tests, so it is as sure as the calculated order and structure."}, "notes": ["In the calculated order, spins are opposed in all of the Co–Co pairs at 2.76 Å and in none at 2.93 Å. The real crystal's pattern can be another.", "The remaining notes are on the crystal's structure and ground state.", "r²SCAN puts the magnetic metals Cr, Fe and Co too low in energy beside many of their compounds, so one that has been made can seem unstable, most of all where that element is among its competing phases.", "r²SCAN can give a metal moments that are too large, or that the real one lacks, and can choose the wrong order."], "structure": {"cell": {"a": 2.934, "c": 8.57}, "sites": [["Co", "2g", 0, 0, 0.3392], ["Rh", "1a", 0, 0, 0], ["Ga", "1d", 0.5, 0.5, 0.5], ["Ga", "2h", 0.5, 0.5, 0.1805]], "relaxed_in": "r²SCAN", "starting_structure": "a calculated one from the Alexandria database"}, "values": {"is_altermagnet": false, "largest_spin_moment_within_a_sphere_μB": 0.77}, "ground_state": {"method": "r²SCAN", "program": "dft", "energy_above_hull_meV_per_atom": 5, "magnetic_order": "antiferromagnetic"}, "notes_on_the_results": {"notes": ["It isn't an altermagnet, since an inversion takes one spin's atoms to the other's, which makes the two spins' bands the same at every k-point. None of the orders that were searched is one."]}}